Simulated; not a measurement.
{"formula": "ErAl3(BO3)4", "space_group": "R32", "property": "Seebeck coefficient against doping and temperature", "of": {"carriers": "holes"}, "method": {"name": "Boltzmann equation at a constant relaxation time, on HSE06's bands without spin–orbit coupling, as our own script fitted them to its levels and r²SCAN's", "program": "Our DFT code and BoltzTraP2 26.3.1", "known_error": "In our only tests with gaps over 1 eV in r²SCAN, on three oxides and TiCoSb, whose gaps reach 2.2 eV, it fell short of all 14 measured coefficients, typically by a third. Those tests were with spin–orbit coupling."}, "notes": ["BoltzTraP2 interpolated the bands from 91 k-points that symmetry leaves distinct, and misses further points near the edges by about 1 meV.", "Each mass is that of one parabolic band with as many holes and the same conductivity or Seebeck coefficient.", "The values without an axis are for grains of all orientations side by side.", "While one sign of carrier conducts, the coefficient depends on how the relaxation time changes with energy, and not on its length. The second set of values has scattering in proportion to the density of states, which in doped crystals missed measurements by more, nearly always falling short, and sometimes had the wrong sign.", "Doping only moves the Fermi level in the static crystal's bands, which is crude at 10²¹ per cm³. Phonon drag and polarons are left out, and whether the crystal can be so doped or so heated isn't calculated.", "The remaining notes are on the crystal's structure and ground state.", "Er is calculated as trivalent, with its 4f electrons held in the core, so their moment and levels are left out. Its PAW file is pslibrary's, regenerated with an added f projector that was set by agreement with VASP.", "The gap in r²SCAN is usually too narrow, but the 4f levels that are left out, above all Pr's and Tb's, can really lie inside a wide gap, and make the real one narrower still."], "caution": "Some of these results are doubtful; see the notes after them.", "values": {"net_doping_per_cm3": [1e+18, 1e+19, 1e+20, 1e+21], "seebeck_coefficient_microvolt_per_K": {"300 K": [832, 634, 436, 237], "600 K": [932, 734, 536, 341], "900 K": [970, 772, 574, 375]}, "seebeck_coefficient_with_scattering_by_density_of_states_microvolt_per_K": {"300 K": [973, 775, 578, 388], "600 K": [980, 782, 583, 381], "900 K": [958, 760, 561, 358]}, "seebeck_coefficient_by_axis_microvolt_per_K": {"a": {"300 K": [833, 635, 437, 239], "600 K": [932, 734, 536, 341], "900 K": [965, 766, 568, 369]}, "c": {"300 K": [823, 625, 427, 226], "600 K": [929, 732, 534, 341], "900 K": [1005, 807, 609, 412]}}, "conductivity_over_relaxation_time_1e18_per_ohm_m_s": {"300 K": [0.00067, 0.0067, 0.067, 0.62], "600 K": [0.00063, 0.0063, 0.063, 0.63], "900 K": [0.00082, 0.0082, 0.082, 0.84]}, "conductivity_over_relaxation_time_by_axis_1e18_per_ohm_m_s": {"a": {"300 K": [0.00087, 0.0087, 0.086, 0.8], "600 K": [0.00082, 0.0082, 0.082, 0.82], "900 K": [0.0011, 0.011, 0.11, 1.1]}, "c": {"300 K": [0.00028, 0.0028, 0.028, 0.26], "600 K": [0.00024, 0.0024, 0.024, 0.23], "900 K": [0.00034, 0.0034, 0.034, 0.35]}}, "fermi_level_below_the_valence_band_top_eV": {"300 K": [-0.21, -0.15, -0.09, -0.03], "600 K": [-0.45, -0.33, -0.21, -0.09], "900 K": [-0.7, -0.52, -0.34, -0.15]}, "conductivity_mass_in_electron_masses": {"300 K": [42, 42, 42, 45], "600 K": [45, 45, 45, 45], "900 K": [35, 35, 34, 34]}, "seebeck_mass_in_electron_masses": {"300 K": [14, 14, 14, 13], "600 K": [15, 15, 15, 15], "900 K": [13, 13, 13, 13]}, "highest_power_factor_over_relaxation_time_1e10_W_per_m_K2_s": {"300 K": 3.5, "600 K": 7.3, "900 K": 12}, "doping_at_that_power_factor_per_cm3": {"300 K": 1e+21, "600 K": 1e+21, "900 K": 1e+21}, "seebeck_coefficient_at_that_power_factor_microvolt_per_K": {"300 K": 237, "600 K": 341, "900 K": 375}, "gap_of_these_bands_eV": 7.58}, "structure": {"cell": {"a": 9.269, "c": 7.2}, "sites": [["Er", "3a", 0, 0, 0], ["Al", "9d", 0.5556, 0, 0], ["B", "3b", 0, 0, 0.5], ["B", "9e", 0.4435, 0, 0.5], ["O", "9e", 0.5918, 0, 0.5], ["O", "9e", 0.8512, 0, 0.5], ["O", "18f", 0.0328, 0.2159, 0.1867]], "relaxed_in": "r²SCAN", "starting_structure": "a measured one from the Crystallography Open Database"}, "ground_state": {"method": "r²SCAN", "program": "our DFT code", "energy_above_hull_meV_per_atom": 0, "magnetic_order_without_4f_moments": "none"}, "notes_on_the_results": {"notes": ["The holes are so heavy that they may hop rather than move in bands, which the calculation assumes.", "The bands are r²SCAN's, corrected by a fit to HSE06's own levels at 56 k-points. Near the edges the fit misses a point that is left out of it by about 7 meV, on average.", "The bands have a gap of 7.58 eV, against a gap of 6.36 eV in r²SCAN. The 4f electrons of Er are held in the core. That leaves out their moments, which would scatter the carriers, and their levels, which may lie in the gap and trap them.", "Within 0.3 eV of their top, the valence bands have maxima at the zone-boundary point k = (0.5, 0.5, 0) (3 valleys) and at Γ (one valley, shared by 2 bands, 0.06 eV lower). Here k is in the reciprocal axes of the conventional cell. Valleys with a barrier of under 15 meV between them count as one.", "These bands leave out spin–orbit coupling, which our DFT code can't give with the PAW files that we made to hold 4f in the core. It would change the coefficient wherever it splits or moves a band's edge. In VASP's r²SCAN, the bands have a gap of 6.35 eV with it, and a gap of 6.37 eV without.", "The highest power factor is sought among the dopings of 10¹⁷ to 10²¹ per cm³ that give the coefficient the carriers' own sign, and leave the Fermi level within 0.5 eV of the gap. At 300, 600 and 900 K it is still rising at one of those limits."]}, "run_times": {"this_property": ["Our DFT code, r²SCAN single point with band energies, 3 runs (20 atoms, 4×4×4 k-mesh): from 13 s (bands at 8 k-points) to 22 s (bands at 10 k-points) on 4 vCPUs (Intel Xeon), summing to 56 s.", "Our DFT code, r²SCAN single point with band energies (20 atoms, 4×4×4 k-mesh, bands at 91 k-points): 18 s on 16 vCPUs (Intel Xeon).", "Gaussian-process model of a hybrid's correction to the bands, 3 runs: 1 to 2 s each on 4 vCPUs (AMD EPYC), summing to 4 s.", "Our DFT code, HSE06 single point with band energies, 2 runs (20 atoms, 28 k-points, light settings): 86 s (bands at 20 k-points) and 99 s (bands at 28 k-points) on 16 vCPUs (AMD EPYC).", "BoltzTraP2, band interpolation and Boltzmann transport (20 atoms, 13 bands, 91 irreducible k-points): 5 s on 4 vCPUs (AMD EPYC).", "BoltzTraP2, band interpolation and search for valleys (20 atoms, 13 bands, 91 irreducible k-points): 2 s on 4 vCPUs (AMD EPYC).", "Together these used 59 vCPU-minutes."]}}